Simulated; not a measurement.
{"formula": "Ge0.75Cd0.25Se", "space_group": "Pnma", "property": "random alloy", "of": {"alloy": "Ge1-xCdxSe", "x": 0.25}, "method": {"name": "r²SCAN+rVV10 on a special quasirandom cell of 80 atoms, at 0 K and without the entropy of mixing; the gap is HSE06's without spin–orbit coupling, self-consistent on one k-point, plus what a dense mesh adds in the end members, and with degenerate band edges averaged", "program": "The DFT code, and icet 4.0 for the arrangement", "known_error": "In our tests on 150 semiconductors to which it gave 1 to 4 eV, HSE06 missed the measured gap by 0.3 eV on average, and was up to about 1 eV too narrow in ionic ones."}, "notes": ["The gap with spin–orbit coupling is HSE06's, less the 0.02 eV that the coupling takes from the end members' gaps in r²SCAN+rVV10, in proportion.", "The distances are means over each shared site's 3 nearest atoms in the structure that is given, and leave out any bond that the cell has formed since.", "The formation energy is relative to diamond Ge, hcp Cd and trigonal Se.", "Coordinates of k are in the reciprocal axes of the conventional cell."], "caution": "Some of these results are doubtful; see the notes after them.", "structure": {"cell": {"a": 11.79, "b": 3.859, "c": 4.409}, "sites": [[{"Ge": 0.75, "Cd": 0.25}, "4c", 0.1307, 0.25, 0.0183], ["Se", "4c", 0.3572, 0.25, 1.1191]], "relaxed_in": "r²SCAN+rVV10", "starting_structure": "one between the relaxed GeSe and CdSe, both begun in the structure of GeSe, which is a measured one from the Crystallography Open Database"}, "values": {"band_gap_eV": 1.42, "band_gap_with_spin_orbit_eV": 1.4, "gap_type": null, "bowing_at_this_x_eV": null, "end_members_gaps_in_this_structure_eV": {"GeSe": 1.36}, "mixing_energy_meV_per_atom": 43.9, "interaction_parameter_eV_per_shared_site": 0.469, "formation_energy_eV_per_atom": -0.27, "density_g_per_cm3": 5.46, "volume_Å3_per_atom": 24.55, "volume_above_vegards_law_percent": 0.1, "mean_lengths_of_the_given_structures_bonds_Å": {"Ge–Se": 2.56, "Cd–Se": 2.84}}, "ground_state": {"method": "r²SCAN+rVV10", "program": "dft", "energy_above_hull_meV_per_atom": 93}, "notes_on_the_results": {"notes": ["The cell didn't keep the structure that is given, since its atoms moved up to 2.6 Å from their sites and it was strained by 11%, so its values are those of a distorted form.", "The valence top has only 40% of its weight near k = (0, 0, 0.32) and the conduction bottom has only 25% of its weight at Γ, unlike an end member's, so the gap counts as neither direct nor indirect. It may be narrower in a larger cell.", "The bowing has no value, since the end members' structures differ too much. Taken as they stand, the gaps would give 0.72 eV.", "That figure is of the gap from near k = (0, 0, 0.32) to Γ, which is 1.42 eV in GeSe and 1.98 in CdSe.", "In the form that it relaxes to, CdSe has a gap of 1.60 eV.", "CdSe keeps this space group, but differs much from GeSe in its atoms' places or its cell's shape, and the mixing energy and Vegard's law are taken from that form.", "Among measured and predicted phases the hull is of GeSe (R-3m) and CdSe (P6_3mc), and lies 49 meV per atom below those end members.", "The structure is the supercell's average, in GeSe's symmetry, and the atoms lie up to 2.62 Å from its sites. A learned potential took the relaxation's first steps, and DFT finished it.", "The GeSe on the hull lies 29 meV per atom below a measured form, which is in space group Pnma (COD 1528768)."]}, "run_times": {"this_property": ["r²SCAN+rVV10 single point (8 atoms, 50 k-points, spin-polarised): 8 s on 4 vCPUs (AMD EPYC 9R45).", "r²SCAN+rVV10 relaxation, 2 runs (8 atoms, 9 steps): 18 s (50 k-points) and 29 s (210 k-points) on 4 vCPUs.", "r²SCAN+rVV10 single point with band energies, 2 runs (8 atoms, 60 k-points): 6 s (bands at 11 k-points) and 15 s (bands at 84 k-points) on 4 vCPUs (Intel Xeon).", "The learned potential PET-MAD, first guess at the structure, which DFT may not use (8 atoms): 16 s on 4 vCPUs (Intel Xeon).", "r²SCAN+rVV10 single point, 8 runs (8 atoms): from 14 s (196 k-points, light settings) to 35 s (196 k-points, spin-polarised, light settings) on 4 vCPUs (Intel Xeon), summing to 3.0 min.", "r²SCAN+rVV10 relaxation, 4 runs: from 8 s (8 atoms, 96 k-points, 10 steps) to 6.1 min (80 atoms, 2×2×2 k-mesh, 11 steps) on 16 vCPUs, summing to 6.7 min.", "r²SCAN+rVV10 relaxation, 3 runs (8 atoms): from 15 s (36 k-points, 2 steps) to 62 s (64 k-points, 17 steps) on 4 vCPUs (Intel Xeon), summing to 1.8 min.", "r²SCAN+rVV10 single point with band energies, 2 runs: 18 s (8 atoms, 54 k-points, bands at 84 k-points) and 49 s (80 atoms, 1 k-point, bands at 2 k-points) on 16 vCPUs (Intel Xeon).", "r²SCAN+rVV10 single point with band energies, 3 runs (8 atoms, bands at 4 k-points): from 12 s (10 k-points) to 15 s (54 k-points) on 4 vCPUs (Intel Xeon), summing to 40 s.", "The learned potential PET-MAD, relaxations of the shaken end members, with the choice of their supercell (80 atoms): 66 s on 4 vCPUs (AMD EPYC).", "HSE06 single point with band energies, 4 runs (8 atoms, bands at 4 k-points): from 16 s to 74 s (both of those: 108 k-points) on 16 vCPUs, summing to 2.8 min.", "icet and the learned potential PET-MAD, search for a special quasirandom structure, and its relaxation to start DFT from (80 atoms): 2.8 min on 4 vCPUs (AMD EPYC).", "r²SCAN+rVV10+SOC single point with band energies, 2 runs (8 atoms, 10 k-points, bands at 4 k-points): 26 to 36 s each on 4 vCPUs (Intel Xeon).", "HSE06 single point with unfolded bands (80 atoms, 1 k-point, bands at 2 k-points): 28 min on 32 vCPUs (Intel Xeon).", "Together these used 19 vCPU-hours.", "Its runs, timed or not, include those on its pure end members."]}}